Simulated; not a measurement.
{"formula": "C12H10CuN6O3", "space_group": "P-1", "property": "relaxed structure and formation energy", "method": {"name": "r²SCAN+rVV10", "program": "dft", "known_error": "On molecular and organic crystals with hydrogen in our tests, none with a Hubbard U, it put 14 formation energies 0.1 eV per atom below their measured enthalpies, and made volumes 5% too small, on average. Its competing phases and elements may have used any of our builds. Put on one zero, their energies agreed within 0.13 meV per atom in nine of ten, but about one magnetic run in fifty ended in another state."}, "notes": ["The hull is built from a list of measured and predicted phases of these elements, in the same method. Most of those were relaxed by a learned potential and then loosely by DFT, which in a few left the potential's cell as it was.", "In our tests the cohesive energies of 22 transition metals missed by 0.4 eV per atom on average, and a compound carries its elements' errors in proportion.", "The formation energy leaves out zero-point energy, which matters with so much hydrogen.", "The cohesive energy is relative to free atoms, and not to free molecules.", "An organic compound can lie far above the hull and still keep, since its bonds change only over high barriers.", "The groups are judged by their atoms' distances, and leave out bonds to metals.", "A label such as C1 counts that element's sites, in the structure's order.", "The formation energy is relative to fcc Cu, graphite, O₂ molecules, N₂ molecules and H₂ molecules.", "Our list of phases has no other structure of this formula, so none was compared.", "r²SCAN makes azides too stable beside N₂. In our tests without dispersion, 11 metal azides all came out below their measured formation enthalpies (Gray and Waddington, 1956, Proc. R. Soc. Lond. A 235, 106), by 0.5 to 1.1 eV for each N₃ group. So an azide can seem stable though the real one would release energy by giving off N₂.", "r²SCAN binds monovalent Cu in oxides too weakly against divalent Cu and the metal, by about 0.1 eV for each Cu atom in our test against measurement. So it makes Cu₂O unstable against CuO and Cu, though the real one is stable.", "Without a U, the gap in r²SCAN+rVV10 of a compound with moments on an open d shell can be several times too narrow.", "r²SCAN+rVV10 can choose the wrong magnetic order, or give one to a crystal that really has none."], "caution": "Some of these results are doubtful; see the notes after them.", "values": {"formation_energy_eV_per_atom": -0.143, "energy_above_hull_meV_per_atom": 255, "cohesive_energy_eV_per_atom": 5.06, "band_gap_eV": 1.6, "gap_is_direct": false, "least_direct_gap_eV": 1.62, "density_g_per_cm3": 1.92, "volume_Å3_per_atom": 9.47, "magnetic_order": "antiferromagnetic", "kind_of_order_is_decided_in_this_method": false, "net_moment_μB_per_formula_unit": 0.0, "covalent_groups_of_non_metals_per_formula_unit": {"C12H8N3O2": 1, "H2O": 1, "N3": 1}, "dimensions_of_bonding": 0, "is_polar": false, "nearest_neighbours_Å": {"O–H": 0.97, "C–H": 1.08, "N–N": 1.16, "C–O": 1.23, "C–N": 1.33, "Cu–N": 1.95}, "neighbours": {"Cu": "4 N at 1.95 to 2.00 Å and 1 O at 2.28 Å [CuN₄O square pyramid]", "C1 and C6": "1 O at 1.23 Å, 1 N at 1.36 to 1.37 Å and 1 C at 1.50 Å", "C2 and C11": "1 H at 1.08 Å, 1 N at 1.33 to 1.34 Å and 1 C at 1.38 to 1.39 Å (N–C–C 122°)", "C3 and C7": "1 N at 1.34 to 1.35 Å and 2 C at 1.39 to 1.50 Å", "C4, C5, C8, C9, C10 and C12": "1 H at 1.08 Å and 2 C at 1.38 to 1.39 Å (C–C–C 119°)", "O1 and O2": "1 C at 1.23 Å", "O3": "2 H at 0.97 and 0.98 Å (107° apart) and 1 Cu at 2.28 Å", "N1, N2 and N3": "2 C at 1.33 to 1.37 Å (119 to 126° apart) and 1 Cu at 1.96 to 2.00 Å", "N4": "2 N at 1.16 and 1.19 Å (176° apart)", "N5": "1 N at 1.16 Å", "N6": "1 N at 1.19 Å and 1 Cu at 1.95 Å (N–N–Cu 131°)", "H1, H2, H3, H5, H6, H7, H8 and H10": "1 C at 1.08 Å", "H4 and H9": "1 O at 0.97 to 0.98 Å, facing 1 O at 1.90 to 1.93 Å (O–H···O 146 to 162°)"}, "lowest_mixture_of_other_formulas": [{"formula": "NH4CH2O2N", "space_group": "Ibam", "share_of_atoms": 0.516, "formation_energy_eV_per_atom": -0.731, "structure_is_from": "the Materials Project"}, {"formula": "C", "share_of_atoms": 0.312}, {"formula": "C3H6N6", "space_group": "P2_1/c", "share_of_atoms": 0.078, "formation_energy_eV_per_atom": -0.23}, {"formula": "N2", "space_group": "P4_2/mnm", "share_of_atoms": 0.062, "formation_energy_eV_per_atom": -0.047, "structure_is_from": "the Materials Project"}, {"formula": "Cu", "share_of_atoms": 0.031}], "energy_above_that_mixture_meV_per_atom": 255}, "structure": {"cell": {"a": 7.272, "b": 8.705, "c": 10.481, "alpha": 77.73, "beta": 84.52, "gamma": 69.17}, "sites": [["Cu", "2i", 0.0967, 0.2682, 0.1407], ["C", "2i", 0.0393, 0.7782, 0.0901], ["C", "2i", 0.0742, 0.773, 0.5873], ["C", "2i", 0.1247, 0.2889, 0.8671], ["C", "2i", 0.1916, 0.3108, 0.7385], ["C", "2i", 0.2071, 0.8119, 0.4934], ["C", "2i", 0.2103, 0.8505, 0.8894], ["C", "2i", 0.212, 0.8417, 0.7476], ["C", "2i", 0.3468, 0.8676, 0.5303], ["C", "2i", 0.3442, 0.3742, 0.7079], ["C", "2i", 0.349, 0.8837, 0.6593], ["C", "2i", 0.3493, 0.3881, 0.9325], ["C", "2i", 0.4243, 0.4132, 0.8063], ["O", "2i", 0.1222, 0.8161, 0.1691], ["O", "2i", 0.3216, 0.9069, 0.9303], ["O", "2i", 0.342, 0.0135, 0.1853], ["N", "2i", 0.0753, 0.7897, 0.9588], ["N", "2i", 0.0768, 0.787, 0.7115], ["N", "2i", 0.2036, 0.327, 0.9617], ["N", "2i", 0.2289, 0.4161, 0.317], ["N", "2i", 0.2275, 0.4529, 0.4171], ["N", "2i", 0.2379, 0.3828, 0.2116], ["H", "2i", 0.0352, 0.2728, 0.4377], ["H", "2i", 0.1221, 0.2813, 0.6647], ["H", "2i", 0.1999, 0.7977, 0.3939], ["H", "2i", 0.2986, 0.9374, 0.1498], ["H", "2i", 0.3972, 0.3946, 0.608], ["H", "2i", 0.4044, 0.4157, 1.0142], ["H", "2i", 0.4528, 0.8972, 0.4587], ["H", "2i", 0.4563, 0.9245, 0.6937], ["H", "2i", 0.4572, 0.0245, 0.1344], ["H", "2i", 0.456, 0.5386, 0.2127]], "relaxed_in": "r²SCAN+rVV10", "before_relaxation": {"source": "a measured one from the Crystallography Open Database", "space_group": "P-1", "cell": {"a": 7.402, "b": 8.9, "c": 10.606, "alpha": 78.19, "beta": 84.12, "gamma": 70.04}, "sites": [["Cu", "2i", 0.0983, 0.2698, 0.1407], ["C", "2i", 0.0375, 0.7794, 0.0861], ["C", "2i", 0.0718, 0.7715, 0.5876], ["C", "2i", 0.1237, 0.2882, 0.8695], ["C", "2i", 0.1863, 0.3111, 0.7407], ["C", "2i", 0.1984, 0.8143, 0.4929], ["C", "2i", 0.2052, 0.8503, 0.8868], ["C", "2i", 0.2058, 0.8427, 0.7459], ["C", "2i", 0.334, 0.8726, 0.5291], ["C", "2i", 0.337, 0.3732, 0.7086], ["C", "2i", 0.3374, 0.8867, 0.6573], ["C", "2i", 0.3502, 0.3853, 0.9303], ["C", "2i", 0.4194, 0.4104, 0.8046], ["O", "2i", 0.1195, 0.817, 0.1644], ["O", "2i", 0.3162, 0.9055, 0.9267], ["O", "2i", 0.3387, 0.0191, 0.1809], ["N", "2i", 0.0714, 0.7884, 0.9568], ["N", "2i", 0.0741, 0.7848, 0.711], ["N", "2i", 0.2036, 0.3264, 0.962], ["N", "2i", 0.2333, 0.4146, 0.3164], ["N", "2i", 0.2343, 0.4525, 0.4143], ["N", "2i", 0.24, 0.3814, 0.2117], ["H", "2i", 0.0206, 0.2691, 0.4361], ["H", "2i", 0.1276, 0.2848, 0.6766], ["H", "2i", 0.1926, 0.8042, 0.4061], ["H", "2i", 0.305, 0.955, 0.147], ["H", "2i", 0.383, 0.3901, 0.6217], ["H", "2i", 0.4076, 0.4103, 0.9959], ["H", "2i", 0.4235, 0.9024, 0.4669], ["H", "2i", 0.4291, 0.9262, 0.6833], ["H", "2i", 0.44, 0.02, 0.138], ["H", "2i", 0.4773, 0.5472, 0.2159]]}}, "measured": ["Measured at 168 K: a = 7.402 Å, b = 8.900 Å, c = 10.606 Å, α = 78.19°, β = 84.12° and γ = 70.04° (Bruda et al., Acta Crystallographica E, 2013; COD 2238787). The relaxed volume is 5.7% smaller. In the measured cell, the relaxed fractional coordinates put every atom but H within 0.10 Å of its measured place, and every H within 0.24 Å. A measured place of H is often rough, above all where it was found with X-rays, which hardly see H and put it too near the atom that it is bonded to."], "notes_on_the_results": {"notes": ["DFT reaches this structure both by itself and after a learned potential has taken the relaxation's first steps. No distortion of lower symmetry was looked for, except any that an order of spins or orbitals brings, so the crystal may be unstable against one.", "The lowest orders that were compared lie within 1 meV per magnetic atom of each other, so in this method the crystal would order only below about 10 K, if at all, unless other pairs of spins couple more strongly.", "Its volume ends 6% smaller than in the measured structure from which it began. The calculation leaves out thermal and zero-point expansion.", "The strongest bonds, judged by their lengths, form separate CuC₁₂O₃N₆H₁₀ groups, and the shortest contact between those is O–H at 1.90 Å. Between atoms other than H it is O–O at 2.77 Å.", "The magnetic order is undecided, since the lowest states are too close to rank with confidence.", "The band gap is indirect, from the zone-boundary point k = (0.5, 0.5, 0) to the zone-boundary point k = (0.5, 0.5, 0.5). The least direct gap lies at the zone-boundary point k = (0, 0.5, 0). Here k is in the reciprocal axes of the conventional cell."]}, "run_times": {"relaxation_and_ground_state": ["The learned potential PET-MAD, first guess at the structure, which DFT may not use (64 atoms): 31 s on 4 vCPUs (Intel Xeon).", "r²SCAN+rVV10 single point, 26 runs: from 6 s (64 atoms, 12 k-points, light settings) to 1.8 min (128 atoms, 6 k-points, spin-polarised, light settings) on 16 vCPUs, summing to 8.1 min.", "r²SCAN+rVV10 relaxation, 5 runs (64 atoms, spin-polarised): from 19 s (18 k-points, 2 steps) to 3.2 min (60 k-points, 2 steps) on 16 vCPUs, summing to 5.8 min.", "r²SCAN+rVV10 single point with band energies, 3 runs (64 atoms, 60 k-points, spin-polarised): from 97 s (bands at 15 k-points) to 2.7 min (bands at 89 k-points) on 16 vCPUs (AMD EPYC), summing to 6.5 min.", "Together these used 5.4 vCPU-hours."]}}